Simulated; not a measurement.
{"formula": "Fr2NaCrH6", "space_group": "P-3m1", "property": "magnetic ordering temperature, exchange couplings and magnons", "method": {"name": "r²SCAN fit to collinear orders' energies, with a classical Monte Carlo", "program": "The DFT code and UppASD 6.0.2", "known_error": "On insulators in our tests, it came within a quarter of the measured ordering temperature for 8 of 17, and was mostly too high."}, "notes": ["These values belong to the calculated collinear order, which may well not be the real one, and another order would have others.", "The couplings are from the energies of collinear orders, with the relaxed crystal held. 12 runs were made, in cells of up to 40 atoms. The k-meshes have 12 to 36 points.", "The model leaves out anisotropy, which can hold a collinear order against a small gain.", "The Curie–Weiss temperature is much rougher than an ordering temperature, and can have the wrong sign where couplings compete.", "A coupling's neighbours are the number of such pairs that an atom of its first site has, on average.", "With the same couplings, quantum spins S would have mean-field and Curie–Weiss temperatures (S + 1)/S times as large as these classical ones.", "For Cr, Mn, Fe and Ni, r²SCAN's couplings are about 1.2 to 2.2 times too strong (judging by Alaei et al., arXiv:2504.15764). Classical spins order too low, which partly hides that in the temperature.", "The values leave out spin–orbit coupling.", "The remaining notes are on the crystal's structure and ground state.", "Nearly all the compounds of Fr from which the hull is built are copies of like elements' compounds, so a missing competing phase is likelier than usual.", "r²SCAN can choose the wrong magnetic order, or give one to a crystal that really has none."], "caution": "Some of these results are doubtful; see the notes after them.", "structure": {"cell": {"a": 6.457, "c": 5.608}, "sites": [["Fr", "2d", "1/3", "2/3", 0.2814], ["Na", "1a", 0, 0, 0], ["Cr", "1b", 0, 0, 0.5], ["H", "6i", 0.1273, 0.8727, 0.6839]], "relaxed_in": "r²SCAN", "starting_structure": "a guess, made by putting other elements into another crystal's structure, with its cell estimated from like compounds, by learned potentials and a fit to DFT's volumes"}, "values": {"neel_temperature_K": null, "mean_field_temperature_K": null, "curie_weiss_temperature_K": -3.3, "model_keeps_the_order": false, "magnon_bandwidth_meV": null, "mean_spins_with_what_they_induce_μB": {"Cr": 3.0}, "chief_couplings": [{"pair": "Cr–Cr", "distance_Å": 5.61, "neighbours": 2, "spins": "opposed", "J_meV": -0.25}, {"pair": "Cr–Cr", "distance_Å": 6.46, "neighbours": 6, "spins": "67% opposed", "J_meV": -0.08}, {"pair": "Cr–Cr", "distance_Å": 8.55, "neighbours": 12, "spins": "33% opposed", "J_meV": 0.01}]}, "ground_state": {"method": "r²SCAN", "program": "dft", "energy_above_hull_meV_per_atom": 0, "magnetic_order": "antiferromagnetic"}, "notes_on_the_results": {"notes": ["They are fitted to E = −Σ J e·e over pairs of unit vectors, so a positive J favours parallel spins. There are 3 couplings, out to 8.6 Å, which take in those of longer bonds. The fit misses the energies by 0.00 meV per spin, where those energies span 0.76 meV per spin.", "All of one atom's couplings add up to: Cr +0.68 meV. In such a sum each counts as positive where it favours this order. In the model, parallel spins lie 0.76 meV per spin above this order, with the structure held.", "Cooled in UppASD, the model ends in a spiral or canted state, 0.05 meV per spin below this order. That gain is 11.9% of the cooled state's energy. In that state the Cr–Cr pairs at 6.46 Å that are parallel in this order have a mean cosine of −0.50, and the Cr–Cr pairs at 6.46 Å that are opposed in this order have a mean cosine of −0.50.", "In a classical Monte Carlo (UppASD) the cooled state orders at 1.6 K, against 3.0 K in mean field. Since that state isn't the collinear order that was calculated, neither of its temperatures is given as a value.", "The remaining notes are on the crystal's structure and ground state.", "Without a U, the gap in r²SCAN of a compound with moments on an open d shell can be several times too narrow."]}, "run_times": {"this_property": ["r²SCAN single point, 6 runs (20 atoms, spin-polarised): from 15 s to 64 s (both of those: 24 k-points) on 4 vCPUs, summing to 3.6 min.", "r²SCAN single point, 6 runs (40 atoms, 12 k-points, spin-polarised): 17 to 82 s each on 16 vCPUs (Intel Xeon), summing to 3.9 min.", "UppASD, classical Heisenberg Monte Carlo temperature scan with the model's ground state (2 spins and 20 couplings per cell, supercells of some thousands of spins): 20 s on 16 vCPUs (AMD EPYC).", "Together these used 82 vCPU-minutes."]}}